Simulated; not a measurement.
{"formula": "Ag2HgSiTe2Se2", "space_group": "C2", "property": "spin–orbit splittings at the band edges", "method": {"name": "r²SCAN with spin–orbit coupling", "program": "dft", "known_error": "In our tests on 11 semiconductors with no atom heavier than tellurium, r²SCAN's split-off energies were typically 5% under the measured ones (in Carrier and Wei, arXiv:cond-mat/0403409), while its gaps are usually too narrow, and its spin splittings have had only one test against measurement (Sakano et al., arXiv:1205.3005)."}, "notes": ["The bands, and so the gap, were made self-consistent with spin–orbit coupling, with no atom moved.", "Coordinates of k are in the reciprocal axes of the conventional cell.", "The remaining notes are on the crystal's structure and ground state.", "r²SCAN+rVV10 puts Cu's and Ag's filled d levels too high, so such a compound's gap is typically 0.6 to 1.1 eV too narrow, and can close.", "With spin–orbit coupling a gap in r²SCAN+rVV10 is usually too narrow, so it needn't be nearer the real one than the gap without."], "caution": "Some of these results are doubtful; see the notes after them.", "values": {"r²SCAN_gap_without_the_coupling_eV": 0.6, "r²SCAN_gap_with_the_coupling_eV": 0.48, "valence_top_at": "near k = (0.09, 0, −0.01)", "conduction_bottom_at": "near k = (0.01, 0, 0.01)", "valence_spin_splitting_meV": 60, "valence_spin_splitting_coefficient_α_eV_Å": 1.6, "conduction_spin_splitting_meV": 15, "conduction_spin_splitting_coefficient_α_eV_Å": 0.82}, "structure": {"cell": {"a": 13.377, "b": 6.056, "c": 6.024, "beta": 115.11}, "sites": [["Ag", "4c", 0.2454, 0, 0.292], ["Hg", "2a", 0, 0.609, 0], ["Si", "2b", 0, 0.0854, 0.5], ["Te", "4c", 0.1346, 0.8299, 0.8264], ["Se", "4c", 0.1062, 0.2772, 0.3553]], "relaxed_in": "r²SCAN+rVV10", "starting_structure": "a calculated one from the Open Quantum Materials Database"}, "ground_state": {"method": "r²SCAN+rVV10", "program": "dft", "energy_above_hull_meV_per_atom": 67, "magnetic_order": "none"}, "notes_on_the_results": {"notes": ["r²SCAN's gap with the coupling, 0.48 eV, is well under HSE06's with spin–orbit coupling, 0.86, which can make the spin splittings many times too large.", "Without the coupling, the valence edge at Γ has three levels within 385 meV. With it, the second pair of levels there lies 197 meV lower than the first, and the third 583 meV lower. The closest fit to one threefold level has a split-off energy of 380 meV. That doesn't count as a value, since levels so far apart may be unrelated, and fit by chance.", "Without the coupling, the conduction edge isn't a threefold level that lies clear of the other bands, so it gets no split-off energy.", "Spins at the valence edge: the band's two branches lie 60 meV apart. The edge lies 0.041 Å⁻¹ from Γ, where time reversal makes them meet, and 18 meV higher than the band there. Near Γ they part by 2αk, with a linear coefficient α of 1.65 eV Å roughly along [1 0 3] and 0.27 across it. The edge's offset is partly in a direction with less splitting, and parts the levels only as 0.022 Å⁻¹ would at the largest α. The spins keep mostly to one axis, along [2 0 −3]. Their component along it makes up 99% of their squared length, with each direction of k weighted by its splitting squared. But the spin–orbit field that splits the branches keeps less to one axis than the spins do, since they follow it more fully along some axes than along others. The field's share, which is the largest α² over the sum of α² along α's three principal axes, is 96%, and counts as the overall share. Rashba's pattern makes up 55% of the spins' squared length, with the same weights.", "Spins at the conduction edge: the band's two branches lie 15 meV apart. The edge lies 0.010 Å⁻¹ from Γ, where time reversal makes them meet, and 4.5 meV lower than the band there. Near Γ they part by 2αk, with a linear coefficient α of 0.82 eV Å roughly along [1 0 2], 0.30 along [1 0 −2], and next to nothing at right angles to both. The spins mix Rashba's pattern with Dresselhaus's. Their component along any one axis makes up at most 88% of their squared length, with each direction of k weighted by its splitting squared. Rashba's pattern makes up 82% of the spins' squared length, with the same weights."]}, "run_times": {"this_property": ["r²SCAN single point, 2 runs (8 atoms): 14 s (48 k-points) and 39 s (200 k-points) on 4 vCPUs (AMD EPYC).", "r²SCAN single point with band energies (8 atoms, 120 k-points, bands at 179 k-points): 18 s on 16 vCPUs (AMD EPYC).", "r²SCAN single point with band energies, 3 runs (8 atoms, 120 k-points): from 20 s (bands at 6 k-points) to 32 s (bands at 34 k-points) on 4 vCPUs (AMD EPYC), summing to 81 s.", "r²SCAN+SOC single point with band energies (8 atoms, 75 k-points, with a search for the band edges over many further k-points): 42 s on 16 vCPUs (AMD EPYC).", "Together these used 25 vCPU-minutes."]}}